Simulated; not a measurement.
{"formula": "CeFe4As12", "space_group": "Im-3", "property": "orbital make-up of the electronic states", "method": {"name": "r²SCAN, with Löwdin's projections of the states", "program": "our DFT code", "known_error": "In our tests on 61 crystals, our DFT code and VASP agreed within 0.05 eV on a centre and 1 point on a share nine times in ten, but another choice of orbitals often changes a share by 10 to 60% of itself, and typically moves a centre by 0.1 eV, or by 0.3 for an early metal's d and 0.7 for a metal's p."}, "notes": ["Our DFT code projects the states on free atoms' orbitals, made orthogonal by Löwdin's method, and our own script averages over energy, so counts and shares are approximate.", "A shell's centre is the mean energy of the middle 80% of its filled states, over all its element's atoms, and its marks are the means around their 10% and 90% points. Its count includes its share of the bonds, so a formally empty shell has one too.", "Energies are from the Fermi level, and states are counted down to −12 eV, or −17 for Ce 5d, As 4s and As 4p. A shell may have gaps between its marks, so its centre is a mean and needn't be a level. Weight in a distant band can pull a mark far out, and the centre too.", "Densities of states are of both spins, and are converged to about 5%, except beside narrow peaks and in dips. Those at the Fermi level are averaged over about 0.1 eV, so beside a steep edge they take in its tail.", "The rest of the states lies in shells that aren't named, such as most elements' outer s, or in no orbital, as between the atoms. Most metals' empty p shells aren't projected on, so their neighbours' counts and shares take in part of that weight.", "The d shell of Ce is wide enough to take in part of the neighbours' states, so its weight in the filled states and at the Fermi level can be too high.", "These states are calculated without spin–orbit coupling, which would split Ce 4f.", "The remaining notes are on the crystal's structure and ground state.", "r²SCAN leaves the 4f electron of trivalent Ce at the Fermi level, which can make an insulator a metal. A partly filled 4f shell has several states in r²SCAN, and a calculation can end in one that is up to 0.1 eV per atom above the lowest.", "r²SCAN can give a metal moments that are too large, or that the real one lacks, and can choose the wrong order."], "caution": "Some of these results are doubtful; see the notes after them.", "structure": {"cell": {"a": 8.268}, "sites": [["Ce", "2a", 0, 0, 0], ["Fe", "8c", 0.25, 0.25, 0.25], ["As", "24g", 0, 0.1551, 0.3434]], "relaxed_in": "r²SCAN", "starting_structure": "a calculated one from the Materials Project"}, "values": {"filled_shells": {"Ce 5d": {"electrons_per_atom": 2.3, "centre_eV": null, "lower_mark_eV": null, "upper_mark_eV": -1.2}, "Ce 4f": {"electrons_per_atom": 1.2, "centre_eV": -1.04, "lower_mark_eV": -2.9, "upper_mark_eV": -0.5}, "Fe 3d": {"electrons_per_atom": 7.0, "centre_eV": -1.71, "lower_mark_eV": -4.0, "upper_mark_eV": -0.7}, "As 4s": {"electrons_per_atom": 1.7, "centre_eV": -11.19, "lower_mark_eV": -13.8, "upper_mark_eV": -6.4}, "As 4p": {"electrons_per_atom": 3.3, "centre_eV": -3.76, "lower_mark_eV": -8.2, "upper_mark_eV": -1.3}}, "states_at_the_fermi_level_per_eV_per_atom": 0.071, "mean_states_per_eV_per_atom_in_ranges_from_the_fermi_level": {"−1.5 to 0 eV": 0.88, "−0.3 to 0 eV": 0.023, "0 to 0.3 eV": 0.77, "0 to 1.5 eV": 0.82}, "shares_at_the_fermi_level_percent": {"Ce 4f": 79, "Fe 3d": 11, "As 4p": 7, "As 4s": 1, "the rest": 1}, "states_at_the_fermi_level_per_eV_per_atom_of_its_element": {"Ce 5d": 0.006, "Ce 4f": 0.96, "Fe 3d": 0.035, "As 4s": 0.001, "As 4p": 0.007}}, "ground_state": {"method": "r²SCAN", "program": "our DFT code", "energy_above_hull_meV_per_atom": 0, "magnetic_order": "ferrimagnetic"}, "notes_on_the_results": {"notes": ["Part of Ce 5d lies far down, among the s bands, which pull its lower mark down to −11.6 eV, and can pull its centre too, which comes out at −4.44 eV, so neither is given as a value.", "Averaged over about 0.1 eV, the curve that gives the ranges' means has 0.506 at its own Fermi level, so the figures at the Fermi level depend much on how the states are smeared and sampled.", "Within 1.5 eV of the Fermi level the density of states, per eV and atom and averaged over about 0.1 eV, is highest (1.53) at −0.80 eV. It stays above half of that from −1.93 to −0.58 eV, which reaches beyond those 1.5 eV. Within 1.5 eV of the Fermi level it is lowest (0.032) at −0.20 eV.", "The remaining notes are on the crystal's structure and ground state.", "The ground state's bands, in r²SCAN, touch or overlap only slightly, and that functional can close a real gap."]}, "run_times": {"this_property": ["Our DFT code, r²SCAN single point with density of states (17 atoms, 6×6×6 k-mesh, 11×11×11 k-mesh for the density of states, spin-polarised): 5.8 min on 16 vCPUs (AMD EPYC)."]}}